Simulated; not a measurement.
{"formula": "C34H20", "space_group": "C2", "property": "Bader charges", "method": {"name": "r²SCAN+rVV10, with Bader's analysis of an all-electron density by linearised augmented plane waves (LAPW), on the structure that was relaxed by PAW", "program": "dft", "known_error": "We give no figure for the error by LAPW, which is used since the crystal has a C–C bond under 1.3 Å. How the electrons of a short C–C bond, triple or double, are divided between its two carbons is sensitive to the method and the basis, so those carbons' own charges are less sure than an element's mean."}, "notes": ["Sites are numbered by element in the order of the structure's list, and are given only where an element's atoms differ by 0.05 e or more.", "A Bader charge is not an oxidation state: in a salt it's usually smaller, and in an alloy it also counts how the atoms share the space.", "Our own script averages the atoms' charges, and gives any maximum of the density on a bond between two like atoms of a non-metal or metalloid to those atoms.", "The remaining notes are on the crystal's structure and ground state.", "In a crystal of molecules, the gap in r²SCAN+rVV10 was typically 35 to 45% narrower than by G₀W₀ in our tests."], "structure": {"cell": {"a": 16.265, "b": 8.418, "c": 10.895, "beta": 128.51}, "sites": [["C", "4c", 0.0161, 0, 0.0748], ["C", "4c", 0.0399, 0.5406, 0.7266], ["C", "4c", 0.0463, 0.0996, 0.7802], ["C", "4c", 0.051, 0.5316, 0.3887], ["C", "4c", 0.0587, 0.9949, 0.8909], ["C", "4c", 0.1201, 0.1077, 0.7556], ["C", "4c", 0.1281, 0.0103, 0.2143], ["C", "4c", 0.1439, 0.8898, 0.9682], ["C", "4c", 0.1363, 0.5358, 0.1727], ["C", "4c", 0.1587, 0.524, 0.5218], ["C", "4c", 0.1694, 0.9051, 0.3397], ["C", "4c", 0.1944, 0.1259, 0.2257], ["C", "4c", 0.2084, 0.0079, 0.8399], ["C", "4c", 0.2008, 0.6342, 0.6443], ["C", "4c", 0.2172, 0.8954, 0.9428], ["C", "4c", 0.2099, 0.5225, 0.1719], ["C", "4c", 0.2252, 0.4097, 0.5313], ["H", "4c", 0.0202, 0.1801, 0.2832], ["H", "4c", 0.0728, 0.5457, 0.1773], ["H", "4c", 0.1207, 0.5479, 0.8267], ["H", "4c", 0.1116, 0.1942, 0.6745], ["H", "4c", 0.1186, 0.8172, 0.3344], ["H", "4c", 0.153, 0.8041, 0.05], ["H", "4c", 0.1506, 0.7257, 0.6356], ["H", "4c", 0.1622, 0.2116, 0.1321], ["H", "4c", 0.1942, 0.3257, 0.4364], ["H", "4c", 0.2165, 0.3146, -0.0053]], "relaxed_in": "r²SCAN+rVV10", "starting_structure": "a measured one from the Crystallography Open Database"}, "values": {"mean_charges_e": {"C": -0.04, "H": 0.07}, "charges_of_unlike_sites_e": {"C1": -0.01, "C2": -0.01, "C3": -0.02, "C4": -0.37, "C5": -0.01, "C6": -0.01, "C7": -0.01, "C8": -0.01, "C9": -0.01, "C10": 0.07, "C11": -0.01, "C12": -0.01, "C13": 0.06, "C14": -0.01, "C15": -0.03, "C16": -0.37, "C17": 0.0, "H1": 0.04, "H2": 0.19, "H3": 0.18, "H4": 0.05, "H5": 0.04, "H6": 0.06, "H7": 0.05, "H8": 0.04, "H9": 0.05, "H10": 0.04}, "mean_basin_volumes_Å3": {"C": 12.2, "H": 6.6}}, "ground_state": {"method": "r²SCAN+rVV10", "program": "dft", "energy_above_hull_meV_per_atom": 336, "magnetic_order": "none"}, "notes_on_the_results": {"notes": ["The basins leave out 6% of the cell, where the density is under 0.001 electrons per bohr³.", "The remaining notes are on the crystal's structure and ground state.", "Its volume ends 8% smaller than in the measured structure from which it began. The calculation leaves out thermal and zero-point expansion."]}, "run_times": {"this_property": ["r²SCAN+rVV10 all-electron LAPW single point with Bader charges (54 atoms, 72 k-points): 13 min on 16 vCPUs (Intel Xeon)."]}}